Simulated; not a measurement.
{"formula": "(CH6N3)(BF4)", "space_group": "R3m", "property": "lattice thermal conductivity", "of": {"temperature_K": 600}, "method": {"name": "the phonons' Boltzmann equation with three-phonon, four-phonon and isotope scattering, and wave-like tunnelling between branches, on forces from r²SCAN+rVV10", "program": "The DFT code, phono3py 4.13 and FourPhonon 1.3, with our own scripts for the force constants", "known_error": "In our tests near 300 K, some in PBEsol, crystals that were too anharmonic for this method or had imaginary modes came out at 0.3 to 4 times the measured value."}, "notes": ["An element's sites are numbered in the order in which the structure lists them.", "Wavevectors q are in the reciprocal axes of the conventional cell.", "The remaining notes are on the crystal's structure and ground state.", "In a crystal of molecules, the gap in r²SCAN+rVV10 was typically 35 to 45% narrower than by G₀W₀ in our tests."], "caution": "Some of these results are doubtful; see the notes after them.", "structure": {"cell": {"a": 7.356, "c": 8.255}, "sites": [["C", "3a", 0, 0, 0], ["H", "18c", 0.0275, 0.2903, 1.0033], ["B", "3a", 0, 0, 0.5863], ["N", "9b", 0.1044, 0.8956, 0.9992], ["F", "3a", 0, 0, 0.4185], ["F", "9b", 0.2297, 0.7703, 0.3123]], "relaxed_in": "r²SCAN+rVV10", "starting_structure": "a measured one from the Crystallography Open Database"}, "values": {"conductivity_W_per_m_K": null}, "ground_state": {"method": "r²SCAN+rVV10", "program": "dft", "energy_above_hull_meV_per_atom": 8, "magnetic_order": "none"}, "notes_on_the_results": {"notes": ["The conductivity isn't settled, since at 600 K the calculated widths of its phonons are on average 77.7% of their frequencies, counting none as over 100%, and we trust this perturbation theory only up to 8%. Without four-phonon scattering, whose calculated rates are unsure once they are so high, the mean width would be 9.0%. The fitted force constants give no imaginary phonon.", "Much of the heat would pass by tunnelling between modes, which this method overestimates in a crystal of weakly bound layers, chains or molecules. The solution itself came to 4.47 W/(m K), as a mean over directions. That and the figures below may be far off, and count as no values. In our tests, crystals that were too anharmonic mostly came out at 0.4 to 0.9 times their measured conductivities, but CuI at 4 times. The force constants were fitted to the forces in 92 randomly displaced supercells, with Born charges found by perturbation theory with r²SCAN.", "By direction, the solution came to 6.14 W/(m K) in the plane of a and b, and 1.14 along c. The lowest isn't settled, since much of it is tunnelling between modes, which this method overestimates across weakly bound layers or chains. The middle principal value, 6.14, may be too high, since 99% of it is tunnelling between modes, which this method overestimates across weakly bound chains or molecules.", "The heat capacity is 3.28 MJ/(m³ K). In displacements as large as classical thermal motion's, the cubic forces are 19% of the harmonic ones. The strongest bonds set that figure, which says little of a loosely held atom. Over all the modes, most of which carry little heat, the phonons' widths are on average 77.7% of their frequencies, and would be 9.0% without four-phonon scattering. Four-phonon collisions make 82% of the scattering of those that carry the heat.", "Half of the heat is carried by phonons below 57 cm⁻¹, and nine tenths below 174, in a spectrum that reaches 3640 and whose widest gap runs from 1707 to 3486. Half is carried by free paths of over 0.25 nm, in modes that hold 0.92% of the heat capacity. Half is carried by phonons that are faster than 2.3 km/s, and half by those that live longer than 0.08 ps. These medians follow whichever modes still carry the heat, so more scattering can raise them.", "By frequency, in steps of 100 cm⁻¹ from zero, the shares of the heat are 77, 16, 0, 0, 1 and 1%, with 4% above 600. By branch, counted from the lowest at each wavevector, the first 6 carry 18, 24, 21, 10, 4 and 7%, and the other 39 together 16%.", "These are the 8 modes with the largest shares of the heat on this mesh of 375 wavevectors, each with its number of equivalent wavevectors, its frequency, speed and lifetime, and their joint share: branch 3 at q = (1/5, 0, 0), ×6, 57 cm⁻¹, 5.0 km/s, 0.16 ps, 8.4%; branch 2 at q = (1/5, 0, 0), ×6, 25 cm⁻¹, 2.3 km/s, 0.41 ps, 4.5%; branch 2 at q = (0, 1/5, 1/5), ×6, 26 cm⁻¹, 2.5 km/s, 0.43 ps, 4.3%; branch 1 at q = (1/5, 0, 1/5), ×6, 29 cm⁻¹, 2.5 km/s, 0.35 ps, 3.5%; branch 2 at q = (1/5, 0, 1/5), ×6, 31 cm⁻¹, 2.2 km/s, 0.43 ps, 3.4%; branch 3 at q = (1/5, 0, 1/5), ×6, 57 cm⁻¹, 4.8 km/s, 0.08 ps, 3.2%; branch 3 at q = (0, 1/5, 1/5), ×6, 61 cm⁻¹, 4.6 km/s, 0.08 ps, 2.8%; branch 3 at q = (0, 0, 1/5), ×2, 27 cm⁻¹, 3.2 km/s, 0.45 ps, 2.5%. The modes nearest Γ also stand for the longer waves that the mesh misses, so their shares, and those of the lowest frequencies, depend on the mesh. The four-phonon rates are sampled at random, so the lifetime and share of a mode that is scattered mostly that way can be far off.", "It would be 12% higher without four-phonon scattering, the same with one isotope of each element, and the same by relaxation times. Tunnelling between modes gives 99% of it, or 4.4 W/(m K), which is left out of the shares of the heat above. In grains of 100 nm, whose walls scatter every phonon, it is 4.47 W/(m K), or 100% as much. That includes 4.4 W/(m K) of tunnelling, which was calculated again with the walls' scattering added to the modes' widths. Of the heat in those grains, tunnelling aside, half is carried below 57 cm⁻¹ and nine tenths below 174, and the lowest three branches carry 63%. Tunnelling isn't calculated again for the mean values without four-phonon scattering and with one isotope of each element, but is held at 4.4 W/(m K).", "By the fitted force constants, the lowest optical mode at Γ is 40 cm⁻¹, moving the atoms mostly perpendicular to c, with 58% of its kinetic energy on F (58% on F2) and 32% on N; and the lowest mode of the waves that double the cell, at q = (0, 0, 3/2), is 21 cm⁻¹, moving the atoms mostly along c, with 60% of its kinetic energy on F (45% on F2 and 15% on F1) and 25% on N. Under 40 cm⁻¹ the fit can be off by tens of cm⁻¹, and can hide a weak instability. A mode can be low because its atoms are heavy, so these shares needn't show which atom is held most loosely.", "At 600 K its phonons are strongly damped. Heat then also shifts their frequencies, which is left out, and can change the value by a third or more. The widths and the four-phonon share may be too high, and the conductivity too low, since the crystal has stiff bonds, with phonons up to 3640 cm⁻¹, and where such bonds swing, as in a molecular ion, this method can overstate four-phonon scattering. Hydrogen's zero-point motion is large, and its effect on the force constants is left out. In our test, r²SCAN gave LiH 1.5 times its measured conductivity, and NaH 3 times a pressed pellet's.", "In its harmonic spectrum, by frozen waves, a mode at Γ or on the zone's boundary is too soft, beside the calculation's noise, to be sure of its frequency or that it's real.", "The remaining notes are on the crystal's structure and ground state.", "Its volume ends 12% smaller and its cell's c ends 9% shorter than in the measured structure from which it began. The calculation leaves out thermal and zero-point expansion."]}, "run_times": {"this_property": ["Drawing of randomly displaced supercells: 2 s on 4 vCPUs (Intel Xeon).", "r²SCAN+rVV10 single point, 76 runs: from 4 s (45 atoms, 12 k-points) to 19 s (75 atoms, 12 k-points) on 16 vCPUs, summing to 13 min.", "r²SCAN+rVV10 single point, 20 runs: from 13 s to 18 s (both of those: 60 atoms, 4 k-points) on 4 vCPUs (Intel Xeon), summing to 5.0 min.", "r²SCAN DFPT permittivity and Born charges with their ground state (15 atoms, 108 k-points, further k-points of its own for the field's response): 10 s on 16 vCPUs (Intel Xeon).", "phono3py and FourPhonon, phonon Boltzmann transport with three-phonon scattering and randomly sampled four-phonon processes, after a fit of force constants to given forces (15 atoms, 375 three-phonon q-points): 3.0 min on 16 vCPUs (AMD EPYC).", "Together these used 4.6 vCPU-hours."]}}